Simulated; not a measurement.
{"formula": "SrSi7N10", "space_group": "Pc", "property": "surface energy and band edges", "of": {"face": "(0 0 1)", "terminations": ["Sr, with N at 0.11 Å beneath it as cut", "N, with Si at 0.55 Å beneath it as cut"]}, "method": {"name": "r²SCAN on a slab", "program": "dft"}, "notes": ["The slab's two sides differ, so its energy and stress are their means, and any pair of numbers is in the order of the terminations.", "The slab is bare and stoichiometric. A learned potential (PET-OMat) chose its cut.", "The remaining notes are on the crystal's structure and ground state.", "The gap in r²SCAN is typically 20 to 30% too narrow, by our tests."], "caution": "Some of these results are doubtful; see the notes after them.", "values": {"mean_surface_energy_J_per_m2": null, "ionisation_energy_eV": null, "electron_affinity_eV": null}, "structure": {"cell": {"a": 6.835, "b": 6.729, "c": 9.61, "beta": 106.11}, "sites": [["Sr", "2a", 0.005, 0.0507, 0.0054], ["Si", "2a", 0.1015, 0.3761, 0.3556], ["Si", "2a", 0.2852, 0.3654, 0.6721], ["Si", "2a", 0.4121, 0.0258, 0.3372], ["Si", "2a", 0.467, 0.3708, 0.9773], ["Si", "2a", 0.5972, 0.0267, 0.649], ["Si", "2a", 0.6548, 0.3805, 0.2811], ["Si", "2a", 0.8419, 0.395, 0.5913], ["N", "2a", 0.0635, 0.3821, 0.532], ["N", "2a", 0.2037, 0.156, 0.3335], ["N", "2a", 0.2471, 0.416, 0.8405], ["N", "2a", 0.3827, 0.1317, 0.6879], ["N", "2a", 0.4524, 0.4619, 0.1411], ["N", "2a", 0.5043, 0.1175, 0.9931], ["N", "2a", 0.6319, 0.1298, 0.3006], ["N", "2a", 0.6644, 0.4986, 0.4406], ["N", "2a", 0.7952, 0.1659, 0.6437], ["N", "2a", 0.872, 0.422, 0.2263]], "relaxed_in": "r²SCAN", "starting_structure": "a calculated one from the Materials Project", "slab": {"atoms": 108, "thickness_A": 27.7, "surface_cell": {"a": 6.73, "b": 6.83, "gamma": 90.0}}}, "ground_state": {"method": "r²SCAN", "program": "dft", "energy_above_hull_meV_per_atom": 16, "magnetic_order": "none"}, "notes_on_the_results": {"notes": ["As cut, the slab has an electric field inside, from a polar cut or from charge that passes between its sides, and it wasn't relaxed. Another termination of this face needn't have one. Such a field tilts a slab's levels, and makes its energy depend on its thickness. So its figures are unreliable, and none is given as a value.", "The cut breaks 8.7 Si–N (1.72 to 1.78 Å) and 8.7 Sr–N (2.65 to 3.15 Å) bonds per nm², besides 2.2 Sr–N (3.56 Å) contacts, for the two new faces together."], "on_the_method": {"known_error": "None applies, since it gives no value."}}, "run_times": {"this_property": ["The learned potential PET-OMat, first guess at the structure, which DFT may not use (36 atoms): 18 s on 4 vCPUs (AMD EPYC).", "The learned potential PET-OMat, screening and relaxations of candidate slabs, 5 runs: from 74 s (at most 128 atoms, 1 face) to 9.1 min (at most 128 atoms, 12 faces) on 16 vCPUs, summing to 24 min.", "r²SCAN single point, 20 runs: from 12 s (36 atoms, 36 k-points) to 6.6 min (108 atoms, 40 k-points, cell with vacuum) on 16 vCPUs (AMD EPYC), summing to 32 min.", "r²SCAN single point, 2 runs (36 atoms): 23 s (3×3×3 k-mesh) and 32 s (30 k-points) on 4 vCPUs (AMD EPYC).", "r²SCAN relaxation in a fixed cell, 7 runs (cell with vacuum): from 35 s (72 atoms, 6 k-points, 7 steps) to 6.7 min (108 atoms, 24 k-points, 8 steps) on 16 vCPUs (AMD EPYC), summing to 14 min.", "r²SCAN single point with band energies, 2 runs (108 atoms, 9 k-points, bands at 17 k-points, cell with vacuum): 99 s to 1.9 min each on 16 vCPUs (AMD EPYC).", "r²SCAN single point with band energies, 2 runs (36 atoms, bands at 1 k-point): 19 s (12 k-points) and 23 s (18 k-points) on 4 vCPUs (AMD EPYC).", "HSE06 single point with band energies (36 atoms, 12 k-points, bands at 1 k-point): 32 s on 16 vCPUs (AMD EPYC).", "HSE06 single point, 3 runs (72 atoms, cell with vacuum): from 13 min (4 k-points) to 47 min (6 k-points) on 16 vCPUs (AMD EPYC), summing to 76 min.", "Together these used 40 vCPU-hours.", "These runs were for 5 cuts of its faces together."]}}